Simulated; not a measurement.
{"formula": "Tb2Ni2Sn", "space_group": "P4/mbm", "property": "Bader charges", "method": {"name": "r²SCAN, with Bader's analysis of the density", "program": "our DFT code", "known_error": "In our tests on ten compounds of lanthanides with 4f in the core, our DFT code's charge on the lanthanide was 0.03 to 0.08 e higher than VASP's, and no other element's differed by more."}, "notes": ["A Bader charge is not an oxidation state: in a salt it's usually smaller, and in an alloy it also counts how the atoms share the space.", "Our own script averages the atoms' charges, and gives any maximum of the density on a bond between two like atoms of a non-metal or metalloid to those atoms.", "Electrons between the atoms, as in an electride, count as an atom's unless the density has a maximum there.", "The values leave out spin–orbit coupling.", "The remaining notes are on the crystal's structure and ground state.", "A real form can lie above another if it is made at high pressure or temperature. DFT can also misrank two forms, as r²SCAN puts rutile above anatase, and hcp Co above bcc.", "Tb is calculated as trivalent, with its 4f electrons held in the core, so their moment and levels are left out. Its PAW file is pslibrary's, regenerated with an added f projector that was set by agreement with VASP.", "The ground state's values with spin–orbit coupling are our DFT code's without it, plus the changes that VASP finds in r²SCAN, since our DFT code can't add it with our PAW files that hold 4f electrons in the core."], "caution": "The crystal's structure or ground state is in some doubt; see the notes after the results.", "structure": {"cell": {"a": 7.328, "c": 3.673}, "sites": [["Tb", "4g", 0.1758, 0.6758, 0], ["Ni", "4h", 0.381, 0.881, 0.5], ["Sn", "2b", 0, 0, 0.5]], "relaxed_in": "r²SCAN", "starting_structure": "a calculated one from the Materials Project"}, "values": {"mean_charges_e": {"Tb": 1.42, "Ni": -1.0, "Sn": -0.84}, "mean_basin_volumes_Å3": {"Tb": 17.0, "Ni": 18.4, "Sn": 27.9}}, "ground_state": {"method": "r²SCAN", "program": "our DFT code", "energy_above_hull_meV_per_atom": 21, "magnetic_order_without_4f_moments": "none"}, "notes_on_the_results": {"notes": ["The remaining notes are on the crystal's structure and ground state.", "Another structure of this formula, one from the Materials Project in space group Immm, lies 8 meV per atom below the crystal."]}, "run_times": {"this_property": ["Our DFT code, r²SCAN single point with Bader charges (10 atoms, 448 k-points): 43 s on 4 vCPUs (AMD EPYC)."]}}